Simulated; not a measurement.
{"property": "core-level binding energies and their shifts (XPS)", "surface": "bare Mo(110)", "species": "SiHCl3 (trichlorosilane), after a reaction on the surface. It is split into SiH (bonded to the surface's Mo) and 3 × Cl (bonded to the surface's Mo). Within the adsorbate 3 Si–Cl bonds opened.", "structure_from": "r²SCAN+rVV10 in our DFT code relaxed it, after a search with a learned potential. That search was for the whole adsorbate and met this product on the way, so other products may lie lower, and the barrier to it wasn't calculated. In that functional it lies at -5.76 eV from the clean slab and the free adsorbate.", "series": ["Core levels of the products of the adsorption of the chlorosilanes on bare Mo(110), changing the number of Cl", "Core levels of the products of the adsorption of SiHCl3 on the close-packed faces of bare metals, changing the metal", "Core levels of the products of the adsorption of SiHCl3 on the metals, nitrides and oxides that meet in selective deposition, changing the surface"], "slab": "The slab was cut from the bulk crystal, with 4 atomic layers. The lowest 2 are held at the bulk's places. Here its cell has 64 Mo, Si, H and 3 Cl in all, on 1.12 nm², which makes 0.89 of the added species per nm².", "definition": "A binding energy is the energy that takes one electron out of that atom's core shell, with the other electrons relaxed and the nuclei held, as in the main line of an X-ray photoelectron spectrum (XPS). It counts from the Fermi level. For a shift from a gas, the clean face's work function is added. A shift is this line less the other, so that a positive one is a higher binding energy. Its initial-state part is the change in the depth of the shell's Kohn–Sham level without a hole, and its final-state part is the rest, which is negative where the hole is better screened. Satellites, multiplets and vibrations are left out.", "method": "Plane-wave PAW DFT in VASP 6.6.1, in r²SCAN, RPBE and PBEsol, all on that one structure, with a cutoff of 450 eV, real-space projectors, Gaussian smearing of 0.15 eV, a Γ-centred 3×3 mesh, and the Coulomb kernel cut off across the vacuum. The PAW files are Mo_sv, Si_GW, H and Cl_GW. Each energy is the difference of two self-consistent total energies, with and without the hole (ΔSCF). The hole is spherical and has no spin, and the rest of the core is frozen. The runs have no spin. The electron goes to the Fermi level. Our own classical correction, for a charge and its mirror image with the calculated dipole, takes out the repulsion of the hole's periodic images. Charges are Bader's, from critic2, and count the hole's own. They're only a rough guide to a shift, since a hole makes its atom's basin swell, and the border between two atoms of one element moves easily. So a species' gain of Bader electrons overstates what the hole draws from the slab, most of all where its atom is bonded to the surface. A bond here is a distance within about 0.4 Å of the sum of two covalent radii. For H that is 0.3 Å, so a line's fragment may be named without an H that bridges to the surface.", "scale": "The calculation gives only differences, so each functional is made to match one measured line of each element, which no shift depends on: Si 2p3/2 at 107.1 eV in SiH4 gas (our estimate from the 107.3 eV that Ozaki et al., 2016 give for Si 2p, which we take for the doublet's centre); Cl 2p3/2 at 207.39 eV in HCl gas (as given by Beach, 1985); Mo 3d5/2 at 227.9 eV from the Fermi level in molybdenum (as given by the X-Ray Data Booklet).", "known_errors": "Our lab check was on faces of metals, clean and with atoms or small molecules. r²SCAN missed 19 measured shifts of the substrate's own top atoms by 0.07 eV on average, or 20% of their mean size (RPBE by 0.06 eV and PBEsol by 0.06 eV), and by 0.1 at most, and had the right sign in 15 of the 15 of 0.2 eV or more. It missed 34 binding energies by 0.20 eV on average, or 0.05% (RPBE by 0.26 eV and PBEsol by 0.27 eV), and by 0.7 at most. In a change of those from one species or surface to another it missed by 0.29 eV, or 23% of the changes' mean size. That met our own marks. It had no case like this one, with such a species on this sort of substrate, so these values' errors may be larger. On the molecules by which we chose the PAW files, r²SCAN's shifts differed on average from those of all-electron PySCF, whose whole core relaxes, by 0.18 eV for Si (7%; 6 molecules; 0.11 eV in the final-state part alone), 0.09 eV for Cl (3%; 7 molecules; 0.03 eV in the final-state part alone) and 0.17 eV for Mo (3%; 4 molecules; 0.04 eV in the final-state part alone). In tests on Al, Cu or Ru, a line moved by 0.02 eV on average and 0.07 at most with the holes twice as far apart, at the same coverage (6 holes, in PBEsol); by 0.01 eV on average and 0.02 at most with a finer k-mesh (6 holes, in PBEsol); by 0.04 eV on average and 0.14 at most with a cutoff of 600 eV and exact projectors (6 holes, in r²SCAN). At the top of a tall species the holes' distance moved one by 0.11 eV. No thicker slab of a metal was tested. No shift of a surface species from a free molecule was checked against measurements, and such a one also has the error of the face's vacuum level. The lines are for this coverage, and include the field of the species in the other cells. In three PBEsol tests outside metals, a quarter of the coverage moved a line by 0.14 to 0.37 eV, or 14 to 27% of the species' change to the vacuum level. A line also depends on its structure: bonds 0.02 Å shorter moved one molecule's Hf 4f by 0.22 eV.", "substrate": {"about": "Its own lines are of a hole in a supercell of 64 atoms of the bulk crystal, at the slab's calculated lattice. The scales' crystals have lattices of their own, so even a pure metal's line can differ a little from the one that sets its scale.", "binding_energy_eV": {"Mo 3d5/2": {"r²SCAN": 227.9, "RPBE": 227.9, "PBEsol": 227.9}}, "clean_face's_work_function_eV": {"r²SCAN": 4.63, "RPBE": 4.45, "PBEsol": 4.74}, "work_function_with_the_species_in_r²SCAN_eV": 4.44}, "lines": [{"line": "Si 2p3/2", "atom": "Si1", "which_is": "Si in SiH, bonded to H, and to 4 Mo of the surface", "atoms_like_it_with_itself": 1, "bond_lengths_ang": {"H": [1.49], "surface Mo": [2.43, 2.43, 2.75, 2.77]}, "height_over_the_clean_face's_outermost_heavy_atom_ang": 1.8, "binding_energy_eV": {"r²SCAN": 98.67, "RPBE": 98.79, "PBEsol": 98.91}, "shifts": [{"from": "free SiHCl3's Si bonded to H and 3 Cl", "eV": {"r²SCAN": -6.24, "RPBE": -6.09, "PBEsol": -5.73}, "initial-state_part_in_r²SCAN_eV": -2.59, "final-state_part_in_r²SCAN_eV": -3.65}], "in_r²SCAN": {"bader_charge_without_and_with_the_hole_e": [0.41, -0.33], "species'_gain_of_bader_electrons_with_the_hole": 1.4, "correction_for_the_hole's_images_already_included_eV": 0.0}}, {"line": "Cl 2p3/2", "atom": "Cl2", "which_is": "Cl, bonded to 3 Mo of the surface", "atoms_like_it_with_itself": 3, "bond_lengths_ang": {"surface Mo": [2.49, 2.51, 2.58]}, "height_over_the_clean_face's_outermost_heavy_atom_ang": 1.9, "binding_energy_eV": {"r²SCAN": 199.4, "RPBE": 199.44, "PBEsol": 199.49}, "shifts": [{"from": "free SiHCl3's Cl bonded to Si", "eV": {"r²SCAN": -2.57, "RPBE": -2.62, "PBEsol": -2.36}, "initial-state_part_in_r²SCAN_eV": 0.78, "final-state_part_in_r²SCAN_eV": -3.35}], "in_r²SCAN": {"bader_charge_without_and_with_the_hole_e": [-0.63, -0.12], "species'_gain_of_bader_electrons_with_the_hole": 0.58, "range_of_the_like_atoms'_initial-state_shifts_from_this_one_eV": [-0.03, 0.1], "correction_for_the_hole's_images_already_included_eV": 0.0}}, {"line": "Mo 3d5/2", "atom": "Mo3", "which_is": "surface Mo bonded to 10 Mo, and to Si and Cl of the species", "atoms_like_it_with_itself": 3, "bond_lengths_ang": {"Mo": "2.69 to 3.33", "species Si": [2.43], "species Cl": [2.58]}, "height_over_the_clean_face's_outermost_heavy_atom_ang": 0.1, "binding_energy_eV": {"r²SCAN": 227.79, "RPBE": 227.77, "PBEsol": 227.77}, "shifts": [{"from": "the substrate's own line", "eV": {"r²SCAN": -0.1, "RPBE": -0.12, "PBEsol": -0.13}, "initial-state_part_in_r²SCAN_eV": -0.02, "final-state_part_in_r²SCAN_eV": -0.08}], "in_r²SCAN": {"bader_charge_without_and_with_the_hole_e": [0.14, -0.33], "range_of_the_like_atoms'_initial-state_shifts_from_this_one_eV": [-0.01, 0.13], "correction_for_the_hole's_images_already_included_eV": 0.0}}, {"line": "Mo 3d5/2", "atom": "Mo4", "which_is": "surface Mo bonded to 10 Mo, and to Si of the species", "atoms_like_it_with_itself": 1, "bond_lengths_ang": {"Mo": "2.69 to 3.21", "species Si": [2.75]}, "height_over_the_clean_face's_outermost_heavy_atom_ang": 0.1, "binding_energy_eV": {"r²SCAN": 227.76, "RPBE": 227.74, "PBEsol": 227.74}, "shifts": [{"from": "the substrate's own line", "eV": {"r²SCAN": -0.13, "RPBE": -0.16, "PBEsol": -0.16}, "initial-state_part_in_r²SCAN_eV": -0.02, "final-state_part_in_r²SCAN_eV": -0.11}], "in_r²SCAN": {"bader_charge_without_and_with_the_hole_e": [0.1, -0.35], "correction_for_the_hole's_images_already_included_eV": 0.0}}, {"line": "Mo 3d5/2", "atom": "Mo5", "which_is": "surface Mo bonded to 10 Mo, and to Cl of the species", "atoms_like_it_with_itself": 6, "bond_lengths_ang": {"Mo": "2.59 to 3.13", "species Cl": [2.51]}, "height_over_the_clean_face's_outermost_heavy_atom_ang": 0.0, "binding_energy_eV": {"r²SCAN": 227.72, "RPBE": 227.71, "PBEsol": 227.71}, "shifts": [{"from": "the substrate's own line", "eV": {"r²SCAN": -0.17, "RPBE": -0.19, "PBEsol": -0.18}, "initial-state_part_in_r²SCAN_eV": -0.04, "final-state_part_in_r²SCAN_eV": -0.13}], "in_r²SCAN": {"bader_charge_without_and_with_the_hole_e": [0.15, -0.28], "range_of_the_like_atoms'_initial-state_shifts_from_this_one_eV": [-0.03, 0.06], "correction_for_the_hole's_images_already_included_eV": 0.0}}], "agreement_of_the_functionals": {"shifts_whose_sign_they_agree_on": 5, "shifts_whose_sign_they_disagree_on": 0, "their_mean_span": "0.17 eV, or 9% of the shifts' mean size"}, "clean_face's_top_atoms'_binding_energies_in_r²SCAN_eV": ["Mo bonded to 10 Mo, 0.0 Å deep: 227.71", "Mo bonded to 14 Mo, 2.1 Å deep: 228.03"], "structure": {"about": "In Å, with z along the outward normal. The atoms with lines are numbered, and the rest of the species and the slab's nearest atoms follow.", "cell_ang": [[10.891, 0.0, 0.0], [-3.63, 10.268, 0.0], [0.0, 0.0, 20.0]], "atoms": ["Si1 0.00 0.00 0.00", "Cl2 2.56 2.24 0.08", "Mo3 1.01 1.32 -1.77", "Mo4 -1.72 1.25 -1.76", "Mo5 2.74 3.84 -1.85", "H 0.02 -0.03 1.49", "Cl 3.23 -2.27 0.11", "Cl -2.46 -2.33 0.08", "Mo -0.89 -1.41 -1.77", "Mo 3.79 1.20 -1.82", "Mo -3.70 -1.28 -1.81", "Mo -2.64 -3.93 -1.85", "Mo 2.76 -3.88 -1.79", "Mo 4.57 -1.31 -1.80", "Mo 1.75 -1.29 -1.71", "Mo 1.91 6.29 -1.86", "Mo 1.88 2.55 -4.00", "Mo 3.68 5.09 -4.01", "Mo -0.85 2.52 -3.96", "Mo -2.65 3.79 -1.84", "Mo -2.66 -0.06 -3.96", "Mo -4.45 1.23 -1.85", "Mo -0.03 3.88 -1.85", "Mo 5.53 3.82 -1.87", "Mo 0.05 -0.05 -4.00", "Mo 0.95 5.10 -3.97", "Mo 4.59 2.53 -3.97", "Mo 2.77 -0.04 -3.95", "Mo -3.56 2.50 -3.98"]}, "run_times": ["the ground state of a slab in VASP, in PBEsol and then RPBE and then r²SCAN (69 atoms): 1,747 s on 16 vCPUs (AMD EPYC).", "a core hole of a slab in VASP, in PBEsol and then RPBE and then r²SCAN, 5 runs (69 atoms): 2,121 to 3,607 s each on 16 vCPUs (AMD EPYC)."]}